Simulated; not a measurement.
{"formula": "Gd3O4Br", "space_group": "Cmcm", "property": "electric field gradients and quadrupole couplings", "method": {"name": "r²SCAN", "program": "dft", "known_error": "In our tests on 74 crystals, none a known magnet or with a U, 83 quadrupole couplings lay typically 10% from the measured ones, but small ones can be far off, and in four salts with nearly degenerate d orbitals Fe's Mössbauer splittings were mostly 1.6 to 3 times too large."}, "notes": ["The gradients are for atoms at rest. Vzz is the tensor's principal value of largest size. A coupling is the size of eQVzz/h, for the isotope's tabulated quadrupole moment Q (Stone, IAEA, INDC(NDS)-0833, 2021). A site's number counts its element's sites in the structure's order.", "Spin–orbit coupling is left out, which can move the gradients at and beside Gd. In our tests it moved some heavy elements' by next to nothing, and Bi's in Bi₂Se₃ by over half.", "The gradient at Gd1 and Gd2 is less sure than the known error says: in our tests on three metals, Gd's was 0.4 to 1.6 times the measured one.", "The gradients are those of the magnetic state, whose order, uneven filling of the orbitals or slight distortion can give a site a gradient or an asymmetry that the structure's symmetry forbids. Where it makes a site's atoms differ, the largest is given. An NQR line leaves out the hyperfine field of that order, which would split it.", "The remaining notes are on the crystal's structure and ground state.", "The gap in r²SCAN is typically 20 to 30% too narrow, by our tests.", "r²SCAN can choose the wrong magnetic order, or give one to a crystal that really has none."], "values": {"sites": {"Gd1": {"Vzz_1e21_V_per_m2": 21.2, "asymmetry": 0.61, "isotope": "155Gd", "quadrupole_coupling_size_MHz": 650, "highest_NQR_line_MHz": 345}, "Gd2": {"Vzz_1e21_V_per_m2": -23.9, "asymmetry": 0.71, "isotope": "155Gd", "quadrupole_coupling_size_MHz": 734, "highest_NQR_line_MHz": 397}, "O1": {"Vzz_1e21_V_per_m2": -1.53, "asymmetry": 0.46, "isotope": "17O", "quadrupole_coupling_size_MHz": 0.946, "highest_NQR_line_MHz": 0.273}, "O2": {"Vzz_1e21_V_per_m2": -0.56, "asymmetry": 0.39, "isotope": "17O", "quadrupole_coupling_size_MHz": 0.344, "highest_NQR_line_MHz": 0.1}, "O3": {"Vzz_1e21_V_per_m2": 0.62, "asymmetry": 0.66, "isotope": "17O", "quadrupole_coupling_size_MHz": 0.387, "highest_NQR_line_MHz": 0.108}, "Br": {"Vzz_1e21_V_per_m2": -7.29, "asymmetry": 0.6, "Vzz_axis": "at 85° to its shortest bond (to Gd)", "isotope": "79Br", "quadrupole_coupling_size_MHz": 54.4, "highest_NQR_line_MHz": 28.8}}}, "structure": {"cell": {"a": 4.108, "b": 11.934, "c": 11.815}, "sites": [["Gd", "4c", 0, 0.3807, 0.25], ["Gd", "8f", 0, 0.3168, 0.6025], ["O", "4c", 0, 0.5652, 0.25], ["O", "4c", 0, 0.8053, 0.25], ["O", "8f", 0, 0.2692, 0.09], ["Br", "4a", 0, 0, 0]], "relaxed_in": "r²SCAN", "starting_structure": "a calculated one, made by putting other elements into a structure from the Materials Project or the Crystallography Open Database and relaxing it with the learned potential PET-OMat"}, "ground_state": {"method": "r²SCAN", "program": "dft", "energy_above_hull_meV_per_atom": 0, "magnetic_order": "antiferromagnetic"}, "notes_on_the_results": {"notes": ["By Löwdin's projections, Br's p orbital along the axis of Vzz holds 1.86 electrons, and the two across it 1.79 each on average. These counts move charge from anions to cations, so they compare only between sites with like neighbours, and to about 0.03 electron. In our tests an imbalance of under 0.2 electron followed the gradient poorly."]}, "run_times": {"this_property": ["r²SCAN single point with electric field gradients (16 atoms, 180 k-points, spin-polarised): 85 s on 16 vCPUs (Intel Xeon).", "r²SCAN single point (16 atoms, 180 k-points, spin-polarised): 1.8 min on 16 vCPUs (Intel Xeon).", "Together these used 51 vCPU-minutes."]}}